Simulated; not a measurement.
{"formula": "CoSb3", "space_group": "Im-3", "property": "the gap and the moments in HISS, a hybrid with two range separations", "method": {"name": "a middle-range hybrid, starting from the crystal as relaxed in r²SCAN", "program": "dft", "run_in": "HISS", "in_general": "HISS has exact exchange only at middle range (Lucero et al., 2012). Spin–orbit coupling and zero-point motion are left out. Allowing for those, in our tests it usually beat HSE06 in main-group semiconductors above 1.5 eV (tetrahedral ones mostly within 0.3), copper and silver halides, and wide-gap ionic crystals, though there it stays too narrow. Narrower gaps were too wide, and transition-metal oxides' by up to 3 eV. The DFT code gives the levels and the moments, and our own scripts find the band edges among them.", "caveats": ["If this gap lies between the filled and the empty d levels of Co, a hybrid may overstate it, since in pyrite HSE06 sets such levels over 1 eV farther apart than GW does (Zhang and Jiang, 2021, Front. Chem. 9, 747972).", "The authors of HISS fitted its three parameters partly to the band gaps of a small set of solids, and this crystal may have been among them."]}, "notes": ["The DFT code calculated the crystal as relaxed in r²SCAN, with no atom moved, in HISS, which has exact exchange only at middle range, on PBE: at most 36%, where two electrons are 0.8 Å apart, and none where they meet or are far apart."], "values": {"band_gap_by_HISS_in_eV": 0.88, "excess_of_the_least_direct_gap_over_the_band_gap_by_HISS_in_eV": 0.17}, "structure": {"cell": {"a": 9.056}, "sites": [["Co", "8c", 0.25, 0.25, 0.25], ["Sb", "24g", 0, 0.1586, 0.334]], "relaxed_in": "r²SCAN", "starting_structure": "a measured one from the Crystallography Open Database"}, "notes_on_the_results": {"notes": ["Band gap (HISS): 0.88 eV, indirect, from Γ to P. The least direct gap is 1.05 eV, at Γ. If this gap lies between the filled and the empty d levels of Co, a hybrid may overstate it, since in pyrite HSE06 sets such levels over 1 eV farther apart than GW does (Zhang and Jiang, 2021, Front. Chem. 9, 747972). r²SCAN's own gap is 0.43 eV, and direct."]}, "run_times": {"this_calculation": ["HISS single point with band energies (16 atoms, 4×4×4 k-mesh, bands at 4 k-points): 4.4 min on 16 vCPUs (AMD EPYC)."]}}